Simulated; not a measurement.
{"formula": "Pt2Al3", "space_group": "P-3m1", "property": "vacancy", "of": {"defect": "Al vacancy", "site": ["Al", "1a", 0, 0, 0], "charge": 0}, "method": {"name": "r²SCAN supercell, relaxed in a fixed cell", "program": "dft", "known_error": "In 25 pure metals the vacancy's energy was 0.3 eV from the measured one on average and up to 1.1 eV off; no alloy or metallic compound was checked, and of magnetic compounds only two oxides, whose O vacancies were 0.3 and 0.9 eV too high."}, "notes": ["It is in a supercell of 60 atoms that repeats every 9.9 Å.", "In the compound the chemical potential of Al is at most its element's, and wherever it is lower, the vacancy costs less by as much.", "An element's sites are numbered in the order in which the structure lists them.", "The values leave out spin–orbit coupling."], "caution": "The crystal's structure or ground state is in some doubt; see the notes after the results.", "values": {"formation_energy_with_its_atom_put_in_its_element_eV": 2.45, "the_same_with_no_atom_moved_eV": 2.55, "element_as": "fcc Al (space group Fm-3m)", "change_of_net_moment_muB": 0.0}, "structure": {"cell": {"a": 4.208, "c": 5.196}, "sites": [["Pt", "2d", "1/3", "2/3", 0.1661], ["Al", "1a", 0, 0, 0], ["Al", "2d", "1/3", "2/3", 0.647]], "relaxed_in": "r²SCAN", "starting_structure": "a calculated one from the Materials Project"}, "ground_state": {"method": "r²SCAN", "program": "dft", "energy_above_hull_meV_per_atom": 0, "magnetic_order": "none"}, "notes_on_the_results": {"notes": ["Of the sites that DFT relaxed, the cheapest is Al1.", "Relaxing moves the nearest atoms: 6 Pt by 0.01 Å inwards on average; 6 Al by 0.05 Å inwards on average.", "A learned potential (PET-OMat) gave DFT its first guesses, and found no other low minimum by pushing the atoms around this vacancy. Also relaxed: Al2, 0.47 eV higher (its largest move is Al's 0.16 Å).", "The remaining notes are on the crystal's structure and ground state.", "Learned potentials relaxed some other structures of this formula and put them higher, and DFT didn't calculate them, so one may still be lower."]}, "run_times": {"this_property": ["The learned potential PET-OMat, relaxations of a supercell with a vacancy (59 atoms, 2 defect positions): 49 s on 16 vCPUs (AMD EPYC).", "r²SCAN relaxation in a fixed cell, 3 runs (3×3×3 k-mesh): from 35 s to 58 s (both of those: 59 atoms, 3 steps) on 16 vCPUs (AMD EPYC), summing to 2.2 min.", "r²SCAN single point, 7 runs (59 atoms): from 18 s (3×3×3 k-mesh) to 61 s (3×3×3 k-mesh, spin-polarised) on 16 vCPUs (AMD EPYC), summing to 4.7 min.", "r²SCAN single point, 2 runs (5 atoms): 2 s (324 k-points) and 18 s (1,920 k-points) on 4 vCPUs (AMD EPYC).", "Together these used 2.1 vCPU-hours.", "Its runs, timed or not, include those on the perfect crystal, but not any shared ones behind its element's energy."]}}